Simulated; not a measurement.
{"formula": "Ti3Mn3GeSi2", "space_group": "P-62m", "property": "electric field gradients and quadrupole couplings", "method": {"name": "r²SCAN", "program": "dft", "known_error": "In our tests on 74 crystals, none a known magnet or with a U, 83 quadrupole couplings lay typically 10% from the measured ones, but small ones can be far off, and in four salts with nearly degenerate d orbitals Fe's Mössbauer splittings were mostly 1.6 to 3 times too large."}, "notes": ["The gradients are for atoms at rest. Vzz is the tensor's principal value of largest size. A coupling is the size of eQVzz/h, for the isotope's tabulated quadrupole moment Q (Stone, IAEA, INDC(NDS)-0833, 2021).", "The gradients are those of the magnetic state, whose order, uneven filling of the orbitals or slight distortion can give a site a gradient or an asymmetry that the structure's symmetry forbids. Where it makes a site's atoms differ, the largest is given. An NQR line leaves out the hyperfine field of that order, which would split it.", "The remaining notes are on the crystal's structure and ground state.", "r²SCAN can give a metal moments that are too large, or that the real one lacks, and can choose the wrong order.", "r²SCAN's large moments on Mn made several metals' volumes over 5% too large in our tests."], "caution": "Some of these results are doubtful; see the notes after them.", "structure": {"cell": {"a": 6.541, "c": 3.567}, "sites": [["Ti", "3f", 0.416, 0, 0], ["Mn", "3g", 0.7417, 0, 0.5], ["Ge", "1a", 0, 0, 0], ["Si", "2d", "1/3", "2/3", 0.5]], "relaxed_in": "r²SCAN", "starting_structure": "a calculated one from the Open Quantum Materials Database"}, "values": {"sites": {"Ti": {"Vzz_1e21_V_per_m2": 0.94, "asymmetry": 0.59, "isotope": "49Ti", "quadrupole_coupling_size_MHz": 5.61, "highest_NQR_line_MHz": 1.16}, "Mn": {"Vzz_1e21_V_per_m2": 1.51, "asymmetry": 0.1, "Vzz_axis": "along c", "isotope": "55Mn", "quadrupole_coupling_size_MHz": 12.0, "highest_NQR_line_MHz": 3.6}, "Ge": {"Vzz_1e21_V_per_m2": -2.21, "asymmetry": 0.0, "isotope": "73Ge", "quadrupole_coupling_size_MHz": 10.5, "highest_NQR_line_MHz": 1.75}, "Si": {"Vzz_1e21_V_per_m2": 0.47, "asymmetry": 0.0}}}, "ground_state": {"method": "r²SCAN", "program": "dft", "energy_above_hull_meV_per_atom": 26, "magnetic_order": "ferrimagnetic"}, "notes_on_the_results": {"notes": ["By Löwdin's projections, Mn's d orbitals hold 5.72 electrons, and dxy + dx²−y² − (dxz + dyz)/2 − dz² is +0.01, with z along the axis of Vzz. These counts move charge from anions to cations, so they compare only between sites with like neighbours, and to about 0.03 electron. A positive imbalance makes Vzz more positive, but uneven p orbitals, which aren't counted, often outweigh it.", "At Ti, Ge and Si, a coarser mesh of k-points may change the gradient by up to a quarter, or by 0.04 × 10²¹ V/m² where it is small."]}, "run_times": {"this_property": ["r²SCAN single point with electric field gradients, 2 runs (9 atoms, spin-polarised): 56 s (1,800 k-points) and 79 s (3,887 k-points) on 16 vCPUs (AMD EPYC).", "r²SCAN single point (9 atoms, 896 k-points, spin-polarised): 1.8 min on 4 vCPUs (AMD EPYC).", "Together these used 43 vCPU-minutes."]}}